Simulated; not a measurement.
{"material": "amorphous Hf₀.₇Si₀.₃O₂ on monolayer MoTe₂", "family": "amorphous insulators on monolayer channels", "design": {"channel": "MoTe2", "host": "Hf", "guest": "Si", "share": 0.3, "nitrogen": 0}, "what": "one periodic stack of amorphous Hf₀.₇Si₀.₃O₂ and monolayer MoTe₂, with two interfaces", "formula": "Hf33Mo12H8O98Si14Te24", "method": "A stack is periodic, with one perfect trigonal prismatic sheet of 12 formula units between the two faces of a film of the insulator. The film was melted and quenched alone by the learned potential PET-MAD, with every mass set to 25 u, and four hydrogens on each face, which extra anions balance (two H₂O in an oxide). Restraints kept it within 21 Å, the anions apart, and each hydrogen on an anion near its face. That potential, with D3's dispersion, laid the sheet on the film and set the stack's height. Then r²SCAN+rVV10 relaxed its atoms for up to about eight steps at Γ, and r²SCAN at one other k-point lined up the sheet and the film's middle by the potentials at their atoms. The insulator's edges are medians over 6 cells of the glass alone, which PET-MAD quenched and r²SCAN relaxed. They are from PBE0 with 1/ε∞ of exact exchange, in one snapshot of PET-MAD's zero-point and 300 K vibrations. The sheet is cut from the 2H crystal, as r²SCAN+rVV10 relaxes that. Its edges are the free sheet's in HSE06, each moved as spin–orbit coupling moves r²SCAN's. The code is our DFT code, but for the crystal, the spin–orbit shifts and the glass's ε∞, which are VASP's.", "check_against_measurements": {"summary": "This method failed its check, against 20 barriers for holes by photoemission on MoS₂ and WS₂ of one or more layers. A change of insulator was 1.31 eV off (root mean square), where 0.5 was allowed and predicting no change gives 1.28. The values were 1.0 eV off, and the worst, one each of TiO₂ and ZnO, 2.5 eV. Three changes of channel on silica were 0.95 eV off, against 0.57. Six conduction edges by internal photoemission were from 0.4 eV too low to 1.4 eV too high. These figures are from before hydrogen was tethered to the anions in the melt. The channel's gap, which the barrier for electrons subtracts, is unchecked, as are the density, the permittivity and the bonds.", "properties": {}}, "caveats": ["The barriers rest on the dipoles of the film's faces, which the potential and the assumed amount of hydrogen set, and the standard errors leave that out. The potential feels no long-range field, and nothing keeps a film unpolarised. So a stack's barriers are for the film's middle, between faces whose own can differ by 2 eV. An insulator that is grown on a sheet may meet it quite differently, and its screening of the sheet's gap isn't included.", "A stack has a gap if r²SCAN gives it over 0.3 eV at its one k-point. The others are averaged in, and the mean is unsound if they are the majority.", "By our own rule, a cell is partly crystallised if its cations' strongest Bragg peak is over half a perfect crystal's. Glassy ones have 0.15 to 0.4 of it, and some lie between.", "The hybrid's gaps of these glasses can miss those of real films by about 2 eV either way. Silica's is 9.9 eV against a measured 8.9 (Afanas'ev and Stesmans, 2000).", "The quick quench leaves defects in some films, such as molecules of water, or silicon with under four anions."], "this_stack": {"electron_barrier_ev": 1.412, "hole_barrier_ev": 4.116, "r2scan_gap_at_one_k_point_ev": 1.513}, "mean_of_all_stacks": {"electron_barrier_ev": 1.743, "hole_barrier_ev": 3.784, "percent_with_a_gap": 100.0}, "partly_crystallised": false, "strongest_bragg_peak_of_the_cations": 0.212, "closest_pair_across_without_hydrogen": {"atoms": "Te–O", "angstrom": 3.09}, "hydrogens_on_no_anion": 0, "oxygens_with_two_or_more_hydrogens": 1, "silicons_with_under_four_anions": 0, "quench_ps": 13.8, "structure_from_learned_potential": {"lattice_angstrom": [[12.271, 0.0, 0.0], [-6.135, 10.627, 0.0], [0.0, 0.0, 24.974]], "sites_fractional": [["Mo", 0.149, 0.6632, 0.0769], ["Te", 0.8168, 0.3307, 0.0053], ["Te", 0.817, 0.3298, 0.1491], ["Mo", 0.3154, 0.9967, 0.0776], ["Te", 0.9816, 0.6629, 0.0053], ["Te", 0.9842, 0.665, 0.1497], ["Mo", 0.1506, 0.1643, 0.0772], ["Te", 0.8157, 0.8298, 0.0041], ["Te", 0.8163, 0.8335, 0.1483], ["Mo", 0.3161, 0.4974, 0.0769], ["Te", 0.9849, 0.1648, 0.0046], ["Te", 0.9831, 0.1635, 0.1477], ["Mo", 0.4804, 0.8279, 0.0764], ["Te", 0.1496, 0.4969, 0.0043], ["Te", 0.1496, 0.4973, 0.149], ["Mo", 0.4828, 0.3311, 0.0787], ["Te", 0.149, 0.9967, 0.0054], ["Te", 0.1487, 0.9972, 0.1496], ["Mo", 0.6499, 0.6655, 0.0776], ["Te", 0.3177, 0.3309, 0.0055], ["Te", 0.3154, 0.3313, 0.1496], ["Mo", 0.8158, 0.9973, 0.0755], ["Te", 0.4832, 0.6624, 0.0045], ["Te", 0.4814, 0.6636, 0.1492], ["Mo", 0.6492, 0.164, 0.0771], ["Te", 0.3148, 0.8302, 0.005], ["Te", 0.3154, 0.8289, 0.1487], ["Mo", 0.8178, 0.4975, 0.0785], ["Te", 0.4813, 0.1645, 0.0063], ["Te", 0.4833, 0.1635, 0.1498], ["Mo", 0.982, 0.8304, 0.0773], ["Te", 0.6513, 0.4977, 0.0079], ["Te", 0.6509, 0.499, 0.1499], ["Mo", 0.9838, 0.331, 0.0768], ["Te", 0.6464, 0.9959, 0.0051], ["Te", 0.6471, 0.9944, 0.1468], ["O", 0.3148, 0.3694, 0.7413], ["O", 0.2373, 0.0912, 0.5576], ["Hf", 0.7867, 0.0327, 0.4357], ["O", 0.8577, 0.6502, 0.5757], ["Hf", 0.7636, 0.478, 0.3419], ["Si", 0.404, 0.1652, 0.4352], ["O", 0.6592, 0.9557, 0.6389], ["O", 0.4962, 0.18, 0.3872], ["O", 0.1493, 0.2612, 0.4016], ["Hf", 0.2994, 0.2068, 0.7698], ["O", 0.3953, 0.051, 0.4737], ["O", 0.8009, 0.5772, 0.688], ["O", 0.3981, 0.1414, 0.7359], ["Si", 0.9583, 0.957, 0.3585], ["Hf", 0.2008, 0.4378, 0.3913], ["O", 0.423, 0.8286, 0.7547], ["Hf", 0.562, 0.8134, 0.7981], ["Hf", 0.6588, 0.187, 0.366], ["O", 0.1799, 0.0707, 0.6696], ["Si", 0.8408, 0.1752, 0.5417], ["O", 0.9777, 0.5776, 0.5057], ["O", 0.0272, 0.8415, 0.7159], ["O", 0.6352, 0.2196, 0.8982], ["O", 0.4412, 0.2824, 0.4757], ["O", 0.5111, 0.5721, 0.6408], ["O", 0.3381, 0.0154, 0.6277], ["O", 0.1966, 0.5867, 0.5783], ["Hf", 0.632, 0.4615, 0.4742], ["O", 0.123, 0.0652, 0.7702], ["Si", 0.2055, 0.0087, 0.615], ["O", 0.4638, 0.5777, 0.2896], ["O", 0.9485, 0.9988, 0.6924], ["O", 0.1475, 0.5859, 0.7503], ["O", 0.9648, 0.4957, 0.8757], ["Hf", 0.9143, 0.7402, 0.6432], ["O", 0.9956, 0.8153, 0.5055], ["O", 0.7583, 0.7692, 0.6625], ["Hf", 0.315, 0.395, 0.6567], ["Hf", 0.5143, 0.6857, 0.4268], ["O", 0.1823, 0.7953, 0.3278], ["O", 0.5694, 0.7704, 0.7062], ["O", 0.7941, 0.367, 0.4004], ["O", 0.5925, 0.1657, 0.794], ["O", 0.5622, 0.4514, 0.551], ["O", 0.6243, 0.5966, 0.7381], ["O", 0.5094, 0.0277, 0.698], ["O", 0.9415, 0.2091, 0.588], ["O", 0.9433, 0.6152, 0.3571], ["O", 0.6285, 0.0869, 0.4413], ["Hf", 0.9835, 0.447, 0.8029], ["O", 0.4903, 0.9104, 0.5105], ["O", 0.8025, 0.0864, 0.9017], ["Si", 0.7886, 0.8286, 0.8333], ["O", 0.6937, 0.4238, 0.7981], ["O", 0.8058, 0.1352, 0.2486], ["Hf", 0.7394, 0.2013, 0.739], ["Hf", 0.4603, 0.8506, 0.676], ["Hf", 0.718, 0.9967, 0.2984], ["O", 0.254, 0.1096, 0.4177], ["O", 0.8323, 0.9157, 0.3209], ["O", 0.4004, 0.7025, 0.3643], ["O", 0.0193, 0.6335, 0.6629], ["O", 0.922, 0.9957, 0.4153], ["Hf", 0.3997, 0.2771, 0.5608], ["Hf", 0.3175, 0.7302, 0.5372], ["Si", 0.363, 0.6237, 0.3054], ["O", 0.6337, 0.8298, 0.264], ["Si", 0.068, 0.9928, 0.7135], ["O", 0.5391, 0.2276, 0.5804], ["O", 0.6369, 0.7596, 0.5588], ["O", 0.9132, 0.952, 0.8577], ["Si", 0.9122, 0.6644, 0.515], ["O", 0.1271, 0.2867, 0.6567], ["Si", 0.484, 0.9848, 0.4577], ["Hf", 0.6214, 0.9053, 0.5632], ["O", 0.7027, 0.3437, 0.4983], ["O", 0.4187, 0.6376, 0.8063], ["O", 0.6708, 0.2759, 0.6817], ["Hf", 0.16, 0.5847, 0.6535], ["Si", 0.0588, 0.7606, 0.3648], ["O", 0.1261, 0.8089, 0.4228], ["O", 0.4401, 0.7881, 0.598], ["O", 0.3882, 0.228, 0.8357], ["Hf", 0.9179, 0.426, 0.4606], ["O", 0.8335, 0.2522, 0.812], ["O", 0.6206, 0.6653, 0.3695], ["Hf", 0.4867, 0.459, 0.3457], ["O", 0.6624, 0.8094, 0.8622], ["O", 0.6133, 0.4388, 0.3932], ["O", 0.5634, 0.0095, 0.321], ["O", 0.2877, 0.5375, 0.6843], ["O", 0.6443, 0.8673, 0.4325], ["Hf", 0.6847, 0.7136, 0.2947], ["O", 0.0821, 0.4724, 0.4287], ["Hf", 0.1696, 0.9142, 0.4853], ["O", 0.7955, 0.3921, 0.5913], ["Hf", 0.5732, 0.3074, 0.8505], ["O", 0.7579, 0.8538, 0.7714], ["O", 0.8028, 0.7051, 0.8321], ["O", 0.2661, 0.7684, 0.6759], ["Si", 0.6148, 0.6665, 0.6857], ["O", 0.2464, 0.8897, 0.7825], ["Hf", 0.4809, 0.1675, 0.6634], ["O", 0.0761, 0.8768, 0.6097], ["O", 0.0932, 0.0768, 0.3375], ["Si", 0.6828, 0.2844, 0.5579], ["O", 0.869, 0.1703, 0.6887], ["O", 0.5822, 0.4453, 0.893], ["O", 0.3363, 0.2821, 0.3412], ["O", 0.7889, 0.0299, 0.5208], ["Si", 0.2086, 0.1838, 0.3727], ["Hf", 0.123, 0.7436, 0.7408], ["O", 0.9637, 0.6223, 0.7798], ["O", 0.8352, 0.7158, 0.2631], ["Hf", 0.8499, 0.4507, 0.6644], ["O", 0.4014, 0.6467, 0.4979], ["Si", 0.9862, 0.264, 0.6486], ["O", 0.8011, 0.6042, 0.4705], ["O", 0.2275, 0.4958, 0.3166], ["O", 0.6922, 0.0159, 0.7558], ["O", 0.4, 0.2825, 0.6438], ["O", 0.9865, 0.8421, 0.3552], ["O", 0.7085, 0.3147, 0.3072], ["Hf", 0.7722, 0.9527, 0.7013], ["Hf", 0.2704, 0.5144, 0.7684], ["Hf", 0.3683, 0.853, 0.3316], ["O", 0.7888, 0.1175, 0.3656], ["O", 0.3834, 0.4957, 0.402], ["O", 0.5673, 0.5871, 0.4758], ["O", 0.1219, 0.4073, 0.8113], ["O", 0.8929, 0.257, 0.4876], ["O", 0.4027, 0.892, 0.4103], ["O", 0.707, 0.1629, 0.5602], ["Hf", 0.4334, 0.9902, 0.7771], ["Hf", 0.5029, 0.5811, 0.5521], ["O", 0.6424, 0.5177, 0.298], ["O", 0.3555, 0.9929, 0.2786], ["Hf", 0.7768, 0.5909, 0.7707], ["O", 0.0001, 0.4048, 0.6495], ["O", 0.8766, 0.3887, 0.7342], ["O", 0.3566, 0.7326, 0.2721], ["O", 0.5307, 0.949, 0.8386], ["O", 0.232, 0.8258, 0.5249], ["Hf", 0.6907, 0.1199, 0.8583], ["O", 0.3362, 0.4021, 0.5732], ["H", 0.4185, 0.0563, 0.2554], ["H", 0.9153, 0.7921, 0.263], ["H", 0.2729, 0.9704, 0.2653], ["H", 0.8206, 0.2186, 0.2559], ["H", 0.6264, 0.5345, 0.8867], ["H", 0.8544, 0.0511, 0.891], ["H", 0.9372, 0.5553, 0.8817], ["H", 0.9887, 0.9884, 0.8361]]}, "structure_after_r2scan": {"lattice_angstrom": [[12.271, 0.0, 0.0], [-6.135, 10.627, 0.0], [0.0, 0.0, 24.974]], "sites_fractional": [["Mo", 0.142, 0.7098, 0.0791], ["Te", 0.8084, 0.3771, 0.0078], ["Te", 0.8096, 0.3735, 0.1527], ["Mo", 0.3103, 0.0412, 0.0793], ["Te", 0.9731, 0.7068, 0.0078], ["Te", 0.9778, 0.7101, 0.1525], ["Mo", 0.1457, 0.2109, 0.0791], ["Te", 0.8092, 0.8761, 0.0073], ["Te", 0.8116, 0.8785, 0.1523], ["Mo", 0.3099, 0.5402, 0.0789], ["Te", 0.9778, 0.2101, 0.0071], ["Te", 0.9798, 0.2108, 0.1503], ["Mo", 0.4695, 0.8704, 0.0782], ["Te", 0.1426, 0.5418, 0.0073], ["Te", 0.1428, 0.542, 0.1507], ["Mo", 0.4743, 0.3755, 0.0812], ["Te", 0.1423, 0.0411, 0.0077], ["Te", 0.1434, 0.042, 0.151], ["Mo", 0.6429, 0.7142, 0.0807], ["Te", 0.3118, 0.3754, 0.0067], ["Te", 0.3082, 0.3755, 0.1528], ["Mo", 0.8113, 0.043, 0.0794], ["Te", 0.4758, 0.7072, 0.0064], ["Te", 0.4722, 0.7076, 0.1513], ["Mo", 0.6416, 0.2109, 0.0797], ["Te", 0.3067, 0.8747, 0.0058], ["Te", 0.3077, 0.8738, 0.1513], ["Mo", 0.8106, 0.5424, 0.0817], ["Te", 0.4756, 0.211, 0.008], ["Te", 0.4751, 0.2076, 0.1526], ["Mo", 0.9744, 0.874, 0.0797], ["Te", 0.6438, 0.546, 0.0113], ["Te", 0.6427, 0.5465, 0.1528], ["Mo", 0.9751, 0.3753, 0.0792], ["Te", 0.6406, 0.0416, 0.0085], ["Te", 0.6368, 0.0378, 0.1486], ["O", 0.3188, 0.3627, 0.7388], ["O", 0.2423, 0.0829, 0.5562], ["Hf", 0.7836, 0.0156, 0.4321], ["O", 0.8634, 0.6462, 0.5754], ["Hf", 0.7611, 0.4699, 0.3368], ["Si", 0.4054, 0.1543, 0.434], ["O", 0.6656, 0.9518, 0.6377], ["O", 0.4963, 0.1706, 0.385], ["O", 0.1369, 0.2357, 0.4012], ["Hf", 0.3061, 0.2034, 0.7703], ["O", 0.4011, 0.0422, 0.4722], ["O", 0.8055, 0.5706, 0.6868], ["O", 0.4043, 0.1405, 0.7349], ["Si", 0.952, 0.9263, 0.3592], ["Hf", 0.1958, 0.4145, 0.3887], ["O", 0.428, 0.822, 0.7528], ["Hf", 0.5657, 0.8044, 0.7969], ["Hf", 0.6598, 0.1765, 0.362], ["O", 0.185, 0.0655, 0.6681], ["Si", 0.8461, 0.1811, 0.5357], ["O", 0.983, 0.5782, 0.5029], ["O", 0.0337, 0.8372, 0.7148], ["O", 0.6398, 0.2087, 0.8977], ["O", 0.4406, 0.2734, 0.4735], ["O", 0.5159, 0.568, 0.6389], ["O", 0.3445, 0.0102, 0.6276], ["O", 0.2068, 0.5836, 0.5781], ["Hf", 0.6328, 0.4553, 0.4712], ["O", 0.1308, 0.0595, 0.7694], ["Si", 0.2116, 0.0021, 0.6143], ["O", 0.4539, 0.5558, 0.2894], ["O", 0.9544, 0.9939, 0.6922], ["O", 0.1514, 0.5791, 0.7485], ["O", 0.9769, 0.4866, 0.8737], ["Hf", 0.9196, 0.7342, 0.6429], ["O", 0.9973, 0.8127, 0.5046], ["O", 0.763, 0.7635, 0.6611], ["Hf", 0.3168, 0.3883, 0.6546], ["Hf", 0.507, 0.6712, 0.4242], ["O", 0.177, 0.7679, 0.333], ["O", 0.5742, 0.7648, 0.7044], ["O", 0.7886, 0.3496, 0.3957], ["O", 0.5971, 0.1577, 0.7934], ["O", 0.5641, 0.4463, 0.5487], ["O", 0.628, 0.5894, 0.7362], ["O", 0.513, 0.0227, 0.6971], ["O", 0.942, 0.2053, 0.5838], ["O", 0.95, 0.5884, 0.3775], ["O", 0.6303, 0.0765, 0.4376], ["Hf", 0.9868, 0.4377, 0.8013], ["O", 0.4975, 0.9051, 0.5091], ["O", 0.8039, 0.0718, 0.8992], ["Si", 0.7929, 0.8204, 0.8316], ["O", 0.6966, 0.4129, 0.7958], ["O", 0.8061, 0.1066, 0.2494], ["Hf", 0.7437, 0.1957, 0.7384], ["Hf", 0.4652, 0.8466, 0.6747], ["Hf", 0.7122, 0.9715, 0.2983], ["O", 0.2522, 0.0948, 0.42], ["O", 0.8298, 0.883, 0.3192], ["O", 0.3924, 0.6811, 0.3631], ["O", 0.0238, 0.6286, 0.6622], ["O", 0.9137, 0.9701, 0.4142], ["Hf", 0.4044, 0.274, 0.5589], ["Hf", 0.3229, 0.7278, 0.5364], ["Si", 0.354, 0.6033, 0.3037], ["O", 0.6257, 0.8032, 0.266], ["Si", 0.0747, 0.9883, 0.7127], ["O", 0.5414, 0.2232, 0.5791], ["O", 0.6408, 0.7578, 0.5551], ["O", 0.9187, 0.9425, 0.8557], ["Si", 0.9151, 0.6618, 0.5141], ["O", 0.1289, 0.281, 0.6528], ["Si", 0.4878, 0.975, 0.4554], ["Hf", 0.6299, 0.9057, 0.5618], ["O", 0.6973, 0.3381, 0.4957], ["O", 0.4214, 0.6294, 0.8039], ["O", 0.6752, 0.2703, 0.6806], ["Hf", 0.1634, 0.579, 0.6524], ["Si", 0.0624, 0.7393, 0.3744], ["O", 0.1408, 0.8061, 0.4282], ["O", 0.4476, 0.7884, 0.5962], ["O", 0.3964, 0.2263, 0.8354], ["Hf", 0.9294, 0.4416, 0.4491], ["O", 0.8369, 0.2453, 0.8108], ["O", 0.6121, 0.6443, 0.3669], ["Hf", 0.4756, 0.4349, 0.3445], ["O", 0.666, 0.8003, 0.8602], ["O", 0.6157, 0.4314, 0.3904], ["O", 0.5598, 0.9898, 0.3192], ["O", 0.2905, 0.5308, 0.6824], ["O", 0.6399, 0.8525, 0.4264], ["Hf", 0.674, 0.6828, 0.2934], ["O", 0.0932, 0.4698, 0.4254], ["Hf", 0.1751, 0.9138, 0.4898], ["O", 0.7946, 0.3891, 0.5895], ["Hf", 0.581, 0.3001, 0.8514], ["O", 0.7617, 0.8467, 0.7698], ["O", 0.8051, 0.696, 0.8299], ["O", 0.2709, 0.7619, 0.6745], ["Si", 0.6195, 0.6611, 0.6842], ["O", 0.2515, 0.8832, 0.7806], ["Hf", 0.4858, 0.1642, 0.6626], ["O", 0.0822, 0.8705, 0.6085], ["O", 0.0879, 0.0464, 0.339], ["Si", 0.6844, 0.281, 0.555], ["O", 0.8735, 0.1653, 0.6859], ["O", 0.6061, 0.4391, 0.8957], ["O", 0.3242, 0.2594, 0.3415], ["O", 0.7939, 0.0336, 0.5154], ["Si", 0.1987, 0.1591, 0.3737], ["Hf", 0.1264, 0.7361, 0.7397], ["O", 0.9666, 0.6146, 0.7776], ["O", 0.8288, 0.6485, 0.288], ["Hf", 0.852, 0.443, 0.6627], ["O", 0.4035, 0.6408, 0.4967], ["Si", 0.9876, 0.2585, 0.6446], ["O", 0.8006, 0.5999, 0.4711], ["O", 0.2199, 0.4739, 0.3147], ["O", 0.697, 0.01, 0.7541], ["O", 0.4022, 0.2762, 0.6416], ["O", 0.9839, 0.8134, 0.3613], ["O", 0.7024, 0.305, 0.3036], ["Hf", 0.7779, 0.9482, 0.7002], ["Hf", 0.2733, 0.5062, 0.7661], ["Hf", 0.3656, 0.8357, 0.3315], ["O", 0.7869, 0.1, 0.3629], ["O", 0.3767, 0.4761, 0.4022], ["O", 0.5646, 0.5779, 0.4734], ["O", 0.1242, 0.3958, 0.8072], ["O", 0.8986, 0.2739, 0.4853], ["O", 0.4048, 0.8751, 0.4103], ["O", 0.71, 0.1607, 0.5568], ["Hf", 0.4381, 0.9824, 0.7766], ["Hf", 0.506, 0.5771, 0.55], ["O", 0.6181, 0.4846, 0.2938], ["O", 0.3458, 0.9845, 0.2884], ["Hf", 0.7798, 0.581, 0.7696], ["O", 0.0023, 0.3999, 0.6462], ["O", 0.8822, 0.3814, 0.732], ["O", 0.3489, 0.7148, 0.2719], ["O", 0.5338, 0.9392, 0.8367], ["O", 0.2388, 0.826, 0.5294], ["Hf", 0.6945, 0.1095, 0.858], ["O", 0.3399, 0.3983, 0.5714], ["H", 0.4087, 0.0504, 0.2659], ["H", 0.9112, 0.7214, 0.2831], ["H", 0.2633, 0.9624, 0.2748], ["H", 0.8262, 0.193, 0.2479], ["H", 0.6434, 0.5289, 0.894], ["H", 0.8624, 0.0424, 0.8919], ["H", 0.9328, 0.5187, 0.8942], ["H", 0.9961, 0.975, 0.8356]]}, "definitions": "The barrier for holes is the channel's valence edge less the insulator's, and that for electrons is the insulator's conduction edge less the channel's. By our own rule, the glass's valence edge passes over one filled level for every 20 anions, which in oxides usually puts it 0.2 to 0.7 eV under the highest, and with nitrogen can put it further. Its conduction edge passes over up to as many empty levels that are spread over fewer than ten atoms.", "run_times": ["r²SCAN and HSE06 on the channel in our DFT code, 2 runs (3 to 12 atoms): 17 to 235 s each on 16 vCPUs (AMD EPYC, Intel Xeon).", "melt, quench and vibrations of the glass with PET-MAD, 6 runs (102 atoms): 1,969 to 2,621 s each on 4 vCPUs (AMD EPYC).", "r²SCAN relaxation of the glass in our DFT code, 6 runs (102 atoms): 174 to 953 s each on 16 vCPUs (AMD EPYC, Intel Xeon).", "levels of the glass in our DFT code, once with HSE06 and twice with dielectric-dependent PBE0, 6 runs (102 atoms): 341 to 704 s each on 16 vCPUs (AMD EPYC, Intel Xeon).", "melt and quench of the film with PET-MAD, 16 runs (153 atoms): 991 to 2,753 s each on 4 vCPUs (AMD EPYC, Intel Xeon).", "relaxation of the sheet on the film with PET-MAD and D3, 16 runs (189 atoms): 344 to 737 s each on 4 vCPUs (AMD EPYC, Intel Xeon).", "r²SCAN+rVV10 relaxation of the stack in our DFT code, 16 runs (189 atoms): 135 to 258 s each on 16 vCPUs (AMD EPYC, Intel Xeon)."]}